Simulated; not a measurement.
{"formula": "Ta3Nb3Ru2", "space_group": "Immm", "property": "optical response and colour of a metal", "method": {"name": "r²SCAN", "program": "dft", "known_error": "In our tests on 21 metals, its reflectance near 633 nm missed the measured one by 4 percentage points in the median, but by 19 to 28 in copper, TiN and AuAl₂, and in an earlier test by 38 in VN."}, "notes": ["The spectrum is that of independent particles, without local fields or spin–orbit coupling. The free electrons' damping isn't calculated, but taken as 0.1 eV. The transitions between bands are smeared by 0.1 eV, and their lifetimes, which would smooth peaks and dips, are left out.", "A reflectance is a flat surface's at normal incidence, and the colour is that of its mirror reflection in daylight. They and ε are means over polarisations. The film is free-standing and has that mean ε, and the sunlight is AM1.5G. The sphere is far smaller than the wavelength, and a value for a range is a mean over photon energy.", "The lowest plasmon is taken as the first energy at which ε₁ rises through zero with an ε₂ under 2, or under 5 if that zero is sharp. The strongest peak of energy loss can lie far higher. Over 8 eV ε₁ often grazes zero, so the plasmon can be many eV wide, and another zero could have counted. Its energy hasn't been tested against measurement."], "values": {"unscreened_plasma_energy_of_free_electrons_eV": 5.37, "least_unscreened_plasma_energy_over_polarisations_eV": 4.32, "polarisation_of_plasmon_and_onset": "along b", "lowest_plasmon_eV": 22.02, "interband_onset_eV": null, "reflectance_percent": {"450 nm": 55, "550 nm": 57, "633 nm": 59, "650 nm": 60}, "permittivity_at_633_nm": {"ε1": -2.4, "ε2": 25}, "interband_ε2": {"0.5 eV": 76, "0.75 eV": 66, "1 eV": 51, "1.25 eV": 42, "1.5 eV": 37, "2 eV": 25, "3 eV": 20, "5 eV": 15}, "plasmonic_quality_−ε1/ε2_at_633_nm": 0.09, "colour_CIELAB": {"L*": 80, "a*": 1, "b*": 2, "C*": 2}, "sunlight_absorbed_by_an_opaque_piece_percent": 36, "daylight_through_a_10_nm_film_percent": 18, "width_of_hyperbolic_range_eV": 0.0, "absorption_of_a_small_sphere_in_water_um2_per_um3": {"400 to 700 nm": 11, "700 to 1350 nm": 3.6}, "mean_interband_ε2_from_800_to_2500_nm": 53}, "structure": {"cell": {"a": 4.544, "b": 4.543, "c": 13.048}, "sites": [["Ta", "2a", 0, 0, 0], ["Ta", "4j", 0.5, 0, 0.3709], ["Nb", "2c", 0.5, 0.5, 0], ["Nb", "4j", 0.5, 0, 0.1276], ["Ru", "4i", 0, 0, 0.2498]], "relaxed_in": "r²SCAN", "starting_structure": "a calculated one from the Alexandria database"}, "ground_state": {"method": "r²SCAN", "program": "dft", "energy_above_hull_meV_per_atom": 30, "magnetic_order": "none"}, "notes_on_the_results": {"notes": ["The free electrons' plasma energy is 5.37 eV (5.8 along a, 5.8 along b and 4.3 along c). The plasmon is given for light polarised along b, where the crystal conducts best. That polarisation's ε₁ first rises through zero at 3.91 eV, but with an ε₂ of 16 that is too damped to count as a plasmon. The lowest zero that is sharp, or has little loss, is the plasmon at 22.02 eV.", "For light polarised along b, the ε₂ of the transitions between bands is already over 1 at 0.3 eV, the lowest energy that is looked at, so no onset is given. A clear window, in which it stays under 1 just above the plasmon, is looked for only where the plasmon lies under 5 eV.", "At 633 nm, by axis, ε is −4.0 + 25i along a, −3.7 + 24i along b and 0.46 + 27i along c.", "The absorption of a small sphere of it in water has no strong, clear peak between 0.5 and 5 eV, but rises to 36 μm² per μm³ by 5 eV. The sphere's plasmon needs ε₁ near −3.5 and a small ε₂.", "From 1.89 eV to 2.78 eV, ε₁ is negative for one polarisation and positive for another, and that is the widest of several such stretches. But to count as hyperbolic it has to be larger in size than ε₂ in both, and no such range is 0.05 eV wide. Within that stretch it comes nearest at 2.24 eV, where ε is −2.1 + 23i along a, −2.1 + 24i along b and 1.9 + 25i along c."]}, "run_times": {"this_property": ["r²SCAN single point with independent-particle optics (8 atoms, 480 k-points, 240-point k-mesh for the optics, 137 bands, k·p interpolation between the k-points): 2.4 min on 4 vCPUs (AMD EPYC)."]}}